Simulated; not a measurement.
{"formula": "ErSi2", "space_group": "P6/mmm", "property": "relaxed structure and ground state", "method": {"name": "vdW-DF2", "program": "VASP 6.6.1", "in_general": "The crystal is relaxed with density functional theory in VASP, a plane-wave PAW code, using vdW-DF2, a nonlocal van der Waals functional, with spin. DFT starts from a learned potential's guess (PET-MAD or PET-OMat) where that lies near the starting structure, and from the starting structure too where the guess goes far. A few collinear magnetic orders are tried wherever a moment survives, and the relaxation keeps the starting symmetry unless such an order lowers it. All this is at 0 K, for perfectly ordered crystals, without zero-point energy, spin–orbit coupling or a Hubbard U. VASP gives the energies, forces and stresses, and our own optimiser moves the atoms and the cell, with the stress corrected for the finite cutoff.", "caveats": ["Holding 4f in the core can leave false steps in formation energy against La and Lu, which keep it in the valence. We haven't measured them in vdW-DF2. A frozen 4f shell overstates the lanthanides' contraction. In our r²SCAN tests against measured cells, insulators' volumes were typically 2% too large with Pr or Nd and 1 to 2% too small with Dy to Tm, against 0.5% too large with Y, La or Lu.", "The real crystal lacks some of its Si. This is the ideal structure, with none missing.", "Our PAW files hold the 4f electrons of Er in the core, as those of a trivalent ion, so its 4f moments and levels are left out unless a method treats that shell by name."]}, "notes": ["Er is calculated as trivalent, with its 4f electrons held in the core, so their moment and levels are left out.", "Holding 4f in the core can leave false steps in formation energy against La and Lu, which keep it in the valence. We haven't measured them in vdW-DF2. A frozen 4f shell overstates the lanthanides' contraction. In our r²SCAN tests against measured cells, insulators' volumes were typically 2% too large with Pr or Nd and 1 to 2% too small with Dy to Tm, against 0.5% too large with Y, La or Lu."], "values": {"volume_Å3_per_atom": 20.15, "density_g_per_cm3": 6.14, "formation_energy_eV_per_atom": -0.183, "band_gap_eV": 0.0, "magnetic_order_without_4f_moments": "none"}, "structure": {"cell": {"a": 4.186, "c": 3.983}, "sites": [["Er", "1a", 0, 0, 0], ["Si", "2d", "1/3", "2/3", 0.5]], "relaxed_in": "vdW-DF2", "starting_structure": "a calculated one from the Materials Project", "before_relaxation": {"space_group": "P6/mmm", "cell": {"a": 4.07, "c": 3.862}, "sites": [["Er", "1a", 0, 0, 0], ["Si", "2d", "1/3", "2/3", 0.5]]}}, "notes_on_the_results": {"notes": ["Relaxed ErSi₂: space group P6/mmm, 3 atoms in the primitive cell, 20.15 Å³ per atom, 6.14 g/cm³", "Neighbours: Er has 12 Si at 3.13 Å. Si has 3 Si at 2.42 Å and 6 Er at 3.13 Å. The shortest Er–Er distance is 3.98 Å.", "Formation energy: −0.183 eV per atom, from hcp Er (space group P6_3/mmc) and Si (space group Fd-3m).", "Magnetism: no moments. No lower state came from starting with parallel spins. Er's 4f moment is left out, since its 4f electrons are held in the core.", "Band gap (vdW-DF2): none, so it is a metal. The density of states at the Fermi level, averaged over about 0.1 eV, is 0.67 per eV per atom."]}, "run_times": {"this_calculation": ["The learned potential PET-OMat, first guess at the structure, which DFT may not use (3 atoms): 8 s on 4 vCPUs (AMD EPYC).", "VASP, vdW-DF2 single point, 3 runs (3 atoms, light settings): from 14 s (8×8×8 k-mesh) to 32 s (8×8×8 k-mesh, spin-polarised) on 16 vCPUs, summing to 66 s.", "The learned potential PET-OMat, finite-difference Hessian to precondition DFT's relaxation, 2 runs (3 atoms): 12 to 13 s each on 4 vCPUs (AMD EPYC).", "VASP, vdW-DF2 relaxation, 2 runs (3 atoms): 57 s (392 k-points, 6 steps) and 74 s (13×13×13 k-mesh, 4 steps) on 16 vCPUs (AMD EPYC).", "VASP, vdW-DF2 single point with band energies (3 atoms, 10×10×10 k-mesh, bands at 171 k-points): 34 s on 16 vCPUs (AMD EPYC).", "Together these used 64 vCPU-minutes."]}}